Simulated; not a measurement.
{"formula": "CdPd2(PO4)2", "space_group": "Fddd", "property": "orbital make-up of the electronic states", "method": {"name": "r²SCAN, with Löwdin's projections of the states", "program": "our DFT code", "known_error": "In our tests on 61 crystals, our DFT code and VASP agreed within 0.05 eV on a centre and 1 point on a share nine times in ten, but another choice of orbitals often changes a share by 10 to 60% of itself, and typically moves a centre by 0.1 eV, or by 0.3 for an early metal's d and 0.7 for a metal's p."}, "notes": ["Our DFT code projects the states on free atoms' orbitals, made orthogonal by Löwdin's method, and our own script averages over energy, so counts and shares are approximate.", "A shell's centre is the mean energy of the middle 80% of its filled states, over all its element's atoms, and its marks are the means around their 10% and 90% points. Its count includes its share of the bonds, so a formally empty shell has one too.", "What a shell has below the lowest energy that is counted, as in the 2s bands of N, O and F, is left out, so its count can be short.", "In our tests against measurement (in arXiv:1505.05245 and arXiv:2007.11150), r²SCAN put the d states of Zn and Cd 1.6 to 3.2 eV too high.", "Energies are from the valence-band top, and states are counted down to −12 eV, or −17 for Cd 4d. A shell may have gaps between its marks, so its centre is a mean and needn't be a level. Weight in a distant band can pull a mark far out, and the centre too.", "The shares of the highest filled and the lowest empty state are means over any states that are degenerate with them. Those within 0.3 eV can differ, since a flatter band nearby can outweigh that state.", "The rest of the states lies in shells that aren't named, such as most elements' outer s, or in no orbital, as between the atoms. Most metals' empty p shells aren't projected on, so their neighbours' counts and shares take in part of that weight.", "The remaining notes are on the crystal's structure and ground state.", "The gap of an oxide of Zn, Cd, In or tetravalent Sn in r²SCAN is often half the real one."], "values": {"filled_shells": {"Cd 4d": {"electrons_per_atom": 10.0, "centre_eV": -7.71, "lower_mark_eV": -8.4, "upper_mark_eV": -6.0}, "Pd 4d": {"electrons_per_atom": 8.6, "centre_eV": -1.93, "lower_mark_eV": -6.0, "upper_mark_eV": -0.7}, "P 3p": {"electrons_per_atom": 1.1, "centre_eV": -6.89, "lower_mark_eV": -8.4, "upper_mark_eV": -3.6}, "O 2p": {"electrons_per_atom": 5.0, "centre_eV": -4.79, "lower_mark_eV": -8.3, "upper_mark_eV": -2.0}}, "shares_within_0.3_eV_of_the_valence_band_top_percent": {"Pd 4d": 79, "O 2p": 14, "the rest": 7}, "shares_within_0.3_eV_of_the_conduction_band_bottom_percent": {"Pd 4d": 61, "O 2p": 24, "P 3p": 3, "the rest": 13}, "shares_of_the_highest_filled_state_percent": {"Pd 4d": 79, "O 2p": 14, "the rest": 7}, "shares_of_the_lowest_empty_state_percent": {"Pd 4d": 64, "O 2p": 19, "P 3p": 2, "the rest": 14}}, "structure": {"origin_choice": 2, "cell": {"a": 6.956, "b": 11.494, "c": 15.643}, "sites": [["Cd", "8a", 0.125, 0.125, 0.125], ["Pd", "16d", 0.5, 0.5, 0.5], ["P", "16g", 0.125, 0.125, 0.329], ["O", "32h", 0.0514, 0.3754, 0.2305], ["O", "32h", 0.1162, 0.0145, 0.8646]], "relaxed_in": "r²SCAN", "starting_structure": "a guess, made by putting other elements into another crystal's structure, and relaxing or resizing it with learned potentials"}, "ground_state": {"method": "r²SCAN", "program": "our DFT code", "energy_above_hull_meV_per_atom": 0, "magnetic_order": "none"}, "run_times": {"this_property": ["Our DFT code, r²SCAN single point with density of states (26 atoms, 6×6×6 k-mesh, 10×10×10 k-mesh for the density of states): 1.7 min on 16 vCPUs (Intel Xeon)."]}}